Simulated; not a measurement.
{"formula": "FeTiO3", "space_group": "R-3", "property": "how the gap and the moments change with volume and pressure", "method": {"name": "a calculation under pressure, starting from the crystal as relaxed in vdW-DF3-opt2", "program": "VASP 6.6.1", "run_in": "vdW-DF3-opt2", "as_run": ["VASP calculated the response to pressure, in vdW-DF3-opt2."], "in_general": "The crystal is held at 2% less and more volume, or 1% if its gap is narrow, with its shape and atoms relaxed, in the ground state's own method and magnetic order. The gap is that method's own, and not a hybrid's. No slope counts where the two sides differ widely, as when another band edge or spin state takes over. Our DFT code or VASP gives each cell's forces, stress, moments and levels. Our DFT code relaxes the atoms, and our own scripts do so for VASP, whose stress they correct for its cutoff. They also choose the cells and take differences.", "caveats": ["The ground state's runs didn't search the filling of the open d or f shell, so a state of lower energy, perhaps with a gap, may have been missed."]}, "values": {"gap's_slope_with_the_logarithm_of_the_volume_in_eV": null, "gap's_slope_with_pressure_in_meV_per_GPa": null, "least_direct_gap's_slope_with_the_logarithm_of_the_volume_in_eV": null, "growth_of_the_moments_for_1%_more_volume_in_%": 0.01, "bulk_modulus_under_hydrostatic_pressure_in_GPa": 194}, "structure": {"cell": {"a": 5.048, "c": 13.935}, "sites": [["Fe", "6c", 0, 0, 0.1484], ["Ti", "6c", 0, 0, 0.3519], ["O", "18f", 0.0167, 0.3642, 0.9201]], "relaxed_in": "vdW-DF3-opt2", "starting_structure": "a measured one from the Crystallography Open Database"}, "notes_on_the_results": {"notes": ["VASP calculated the response to pressure, in vdW-DF3-opt2.", "Under pressure: with 2% less and more volume (steps of 0.02 in ln V), and the shape and atoms relaxed, in the same magnetic order, the pressure changes by +4.07 and −3.70 GPa, which is a bulk modulus of 194 GPa. Each 1% of volume changes a by 0.27% and c by 0.45%.", "The integral of the spin density's size, which is 0.81 μB per atom, changes by −0.04% when squeezed and by +0.02% when stretched, so d ln m/d ln V is 0.01. The net moment doesn't change."]}, "run_times": {"this_calculation": ["The learned potential PET-OMat, finite-difference Hessian to precondition DFT's relaxation, 5 runs (10 atoms): 9 to 11 s each on 4 vCPUs (Intel Xeon), summing to 50 s.", "VASP, vdW-DF3-opt2 relaxation in a fixed cell, 5 runs (10 atoms, 10×10×10 k-mesh, spin-polarised): from 9.9 min (2 steps) to 22 min (4 steps) on 16 vCPUs, summing to 86 min.", "Together these used 23 vCPU-hours."]}}